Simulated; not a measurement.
{"formula": "LaVO4", "space_group": "P2_1/c", "property": "relaxed structure and ground state", "method": {"name": "vdW-DF-cx", "program": "VASP 6.6.1", "in_general": "The crystal is relaxed with density functional theory in VASP, a plane-wave PAW code, using vdW-DF-cx, a nonlocal van der Waals functional, with spin. DFT starts from a learned potential's guess (PET-MAD or PET-OMat) where that lies near the starting structure, and from the starting structure too where the guess goes far. A few collinear magnetic orders are tried wherever a moment survives, and the relaxation keeps the starting symmetry unless such an order lowers it. All this is at 0 K, for perfectly ordered crystals, without zero-point energy, spin–orbit coupling or a Hubbard U. VASP gives the energies, forces and stresses, and our own optimiser moves the atoms and the cell, with the stress corrected for the finite cutoff."}, "values": {"volume_Å3_per_atom": 13.69, "density_g_per_cm3": 5.13, "formation_energy_eV_per_atom": -3.124, "band_gap_eV": 3.51, "least_direct_gap_eV": 3.61, "magnetic_order": "none"}, "structure": {"cell": {"a": 6.684, "b": 7.255, "c": 8.352, "beta": 125.76}, "sites": [["La", "4e", 0.1728, 0.157, 0.2771], ["V", "4e", 0.3152, 0.6658, 0.199], ["O", "4e", 0.1107, 0.6542, 0.6134], ["O", "4e", 0.1825, 0.0019, 0.7557], ["O", "4e", 0.3427, 0.607, 0.0158], ["O", "4e", 0.3865, 0.2219, 0.1174]], "relaxed_in": "vdW-DF-cx", "starting_structure": "a measured one from the Crystallography Open Database", "before_relaxation": {"space_group": "P2_1/c", "cell": {"a": 6.725, "b": 7.283, "c": 8.399, "beta": 125.8}, "sites": [["La", "4e", 0.1726, 0.1572, 0.2762], ["V", "4e", 0.3143, 0.6648, 0.1992], ["O", "4e", 0.1102, 0.6564, 0.6143], ["O", "4e", 0.1829, 0.0021, 0.7554], ["O", "4e", 0.3413, 0.605, 0.0171], ["O", "4e", 0.3902, 0.2205, 0.1179]]}}, "measured": ["Measured at an unlisted temperature: a = 6.725 Å, b = 7.283 Å, c = 8.399 Å and β = 125.80° (Journal of Applied Crystallography, 2010; COD 2300278). The relaxed volume is 1.5% smaller. In the measured cell, the relaxed fractional coordinates put every atom within 0.03 Å of its measured place."], "notes_on_the_results": {"notes": ["Relaxed LaVO₄: space group P2_1/c, 24 atoms in the primitive cell, 13.69 Å³ per atom, 5.13 g/cm³", "Neighbours: La has 9 O at 2.48 to 2.89 Å [1 more O at 3.31 Å]. V has 4 O at 1.70 to 1.73 Å [VO₄ tetrahedron, angles 101 to 116°]. O1 has 1 V at 1.72 Å and 3 La (1 at 2.54, 1 at 2.65 and 1 at 2.89 Å). O2 has 1 V at 1.73 Å and 2 La at 2.48 and 2.51 Å. O3 has 1 V at 1.70 Å and 2 La at 2.51 and 2.66 Å. O4 has 1 V at 1.71 Å and 2 La at 2.48 and 2.50 Å. The shortest La–V distance is 3.31 Å.", "Formation energy: −3.124 eV per atom, from double hcp La (space group P6_3/mmc), bcc V (space group Im-3m) and O₂ molecules.", "Magnetism: no moments survive from a start with parallel spins.", "Band gap (vdW-DF-cx): 3.51 eV, indirect, from the zone-boundary point k = (0.5, 0, 0) to a point near k = (0.39, 0.38, 0.07). The least direct gap is 3.61 eV, at a point near k = (0.5, 0.09, 0). Here k is in the reciprocal axes of the conventional cell."]}, "run_times": {"this_calculation": ["The learned potential PET-OMat, first guess at the structure, which DFT may not use (24 atoms): 13 s on 4 vCPUs (AMD EPYC).", "VASP, vdW-DF-cx single point, 2 runs (24 atoms): 3.0 min (16 k-points, spin-polarised, light settings) and 6.7 min (60 k-points) on 32 vCPUs (AMD EPYC).", "The learned potential PET-OMat, finite-difference Hessian to precondition DFT's relaxation (24 atoms): 15 s on 4 vCPUs (Intel Xeon).", "VASP, vdW-DF-cx relaxation (24 atoms, 16 k-points, 4 steps): 7.3 min on 32 vCPUs (AMD EPYC).", "VASP, vdW-DF-cx single point with band energies (24 atoms, 36 k-points, bands at 147 k-points): 18 min on 32 vCPUs (Intel Xeon).", "Together these used 18 vCPU-hours."]}}